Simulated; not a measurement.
{"formula": "La2HfSe5", "space_group": "Pnma", "property": "large polarons", "method": {"name": "r²SCAN, by Fröhlich's model and Feynman's solution of it, from the band masses, the Born charges and the vibrations at Γ", "program": "dft", "known_error": "In our tests on six simple semiconductors and halides, the electrons' coupling lay within 20% of the value that follows from measurements in five (listed by Devreese, arXiv:cond-mat/0004497) and was half of it in CuCl (whose measured phonon we took from memory), and holes, edges of d or f bands and compounds of Pb, Bi or Po weren't tested."}, "notes": ["Spin–orbit coupling is left out. Where an edge is made of the levels of Hf or Se, other than s levels, it can change that carrier's mass severalfold, and the other values change with the mass.", "Masses are in electron masses, at the polar phonons' energy from each band edge, and α is the Fröhlich coupling. The model leaves out short-range forces, which can trap a carrier whatever its α.", "The remaining notes are on the crystal's structure and ground state.", "The gap in r²SCAN is typically 20 to 30% too narrow, by our tests."], "caution": "Some of these results are doubtful; see the notes after them.", "structure": {"cell": {"a": 12.05, "b": 8.554, "c": 7.77}, "sites": [["La", "8d", 0.1723, -0.0001, 0.0561], ["Hf", "4c", 0.0086, 0.25, 0.5728], ["Se", "4c", 0.0057, 0.25, 0.9414], ["Se", "4c", 0.1898, 0.25, 0.3593], ["Se", "4c", 0.2929, 0.25, 0.8399], ["Se", "8d", 0.0741, 0.5351, 0.6756]], "relaxed_in": "r²SCAN", "starting_structure": "a calculated one from the Materials Project"}, "values": {"electron_frohlich_coupling": 1.33, "electron_polaron_binding_meV": 30, "electron_polaron_mass_m_e": 0.93, "hole_frohlich_coupling": 1.06, "hole_polaron_binding_meV": 24, "hole_polaron_mass_m_e": 0.52, "mean_longitudinal_polar_phonon_meV": 23}, "ground_state": {"method": "r²SCAN", "program": "dft", "energy_above_hull_meV_per_atom": 0, "magnetic_order": "none"}, "notes_on_the_results": {"notes": ["ε∞ is 9.29 and ε₀ is 21.9, and 1/ε∞ − 1/ε₀, as a mean over directions, is 0.0618. The longitudinal polar modes that screen most lie between 11 and 27 meV.", "Electrons, at Γ: the conductivity mass is 0.73, and α uses ⟨√m⟩² = 0.73. Summed over the polar modes, α is 1.33, and with a mean phonon of 22 meV the length √(ħ/2mω) is 15.2 Å. The polaron is bound by 30.3 meV, and its mass is 0.93.", "Holes, at Γ: the conductivity mass is 0.42, and α uses ⟨√m⟩² = 0.46. Summed over the polar modes, α is 1.06, and with a mean phonon of 22 meV the length √(ħ/2mω) is 19.2 Å. The polaron is bound by 24.1 meV, and its mass is 0.52. With the band's anisotropy, the coupling is taken to add to the polaron's mass as α = 1.18 would in a round band. By direction and band, the masses run from about 0.24 to 1.0 or more, so one mass stands for them only roughly.", "With so narrow a calculated gap, ε∞ and a light band's mass can be far off, and the polarons' values with them."]}, "run_times": {"this_property": ["r²SCAN DFPT Γ-point phonons, permittivity and Born charges with their ground state (32 atoms, 36 k-points, further k-points of its own for the field's response): 6.2 min on 16 vCPUs (AMD EPYC).", "r²SCAN single point with band energies (32 atoms, 18 k-points, bands at 56 k-points): 40 s on 16 vCPUs (AMD EPYC).", "Together these used 1.8 vCPU-hours."]}}